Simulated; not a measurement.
{"formula": "LiFeW2O8", "space_group": "C2/c", "property": "electric field gradients and quadrupole couplings", "method": {"name": "r²SCAN+U (U = 2.5 eV on Fe and 3 eV on W)", "program": "dft", "known_error": "In our tests on 74 crystals, none a known magnet or with a U, 83 quadrupole couplings lay typically 10% from the measured ones, but small ones can be far off, and in four salts with nearly degenerate d orbitals Fe's Mössbauer splittings were mostly 1.6 to 3 times too large."}, "notes": ["The gradients are for atoms at rest. Vzz is the tensor's principal value of largest size. A coupling is the size of eQVzz/h, for the isotope's tabulated quadrupole moment Q (Stone, IAEA, INDC(NDS)-0833, 2021). A site's number counts its element's sites in the structure's order.", "Spin–orbit coupling is left out, which can move the gradients at and beside W. In our tests it moved some heavy elements' by next to nothing, and Bi's in Bi₂Se₃ by over half.", "We haven't compared a gradient at W with measurement, so the known error doesn't cover it.", "The gradients are those of the magnetic state, whose order, uneven filling of the orbitals or slight distortion can give a site a gradient or an asymmetry that the structure's symmetry forbids. Where it makes a site's atoms differ, the largest is given. An NQR line leaves out the hyperfine field of that order, which would split it.", "The remaining notes are on the crystal's structure and ground state.", "In our tests on oxides, the gap in r²SCAN with a U missed measured ones by 0.5 eV on average, and was about as often too wide as too narrow.", "r²SCAN+U can choose the wrong magnetic order, or give one to a crystal that really has none."], "caution": "Some of these results are doubtful; see the notes after them.", "structure": {"cell": {"a": 9.303, "b": 11.442, "c": 4.901, "beta": 90.59}, "sites": [["Li", "4e", 0, 0.1585, 0.25], ["Fe", "4e", 0, 0.6666, 0.25], ["W", "8f", 0.2469, 0.0915, 0.745], ["O", "8f", 0.1203, 0.3184, 0.088], ["O", "8f", 0.122, 0.1937, 0.6051], ["O", "8f", 0.137, 0.4408, 0.574], ["O", "8f", 0.1456, 0.0485, 0.0558]], "relaxed_in": "r²SCAN+U (U = 2.5 eV on Fe and 3 eV on W)", "starting_structure": "a measured one from the Crystallography Open Database"}, "values": {"sites": {"Li": {"Vzz_1e21_V_per_m2": -0.02, "asymmetry": 0.81, "Vzz_axis": "at 41° to its shortest bond (to O)", "isotope": "7Li", "quadrupole_coupling_size_MHz": 0.019, "highest_NQR_line_MHz": 0.011}, "Fe": {"Vzz_1e21_V_per_m2": 2.56, "asymmetry": 0.46}, "W": {"Vzz_1e21_V_per_m2": 22.3, "asymmetry": 0.26}, "O1": {"Vzz_1e21_V_per_m2": 2.53, "asymmetry": 0.55, "isotope": "17O", "quadrupole_coupling_size_MHz": 1.57, "highest_NQR_line_MHz": 0.446}, "O2": {"Vzz_1e21_V_per_m2": 2.76, "asymmetry": 0.31, "isotope": "17O", "quadrupole_coupling_size_MHz": 1.71, "highest_NQR_line_MHz": 0.504}, "O3": {"Vzz_1e21_V_per_m2": -4.99, "asymmetry": 0.74, "isotope": "17O", "quadrupole_coupling_size_MHz": 3.09, "highest_NQR_line_MHz": 0.853}, "O4": {"Vzz_1e21_V_per_m2": -3.15, "asymmetry": 0.59, "isotope": "17O", "quadrupole_coupling_size_MHz": 1.95, "highest_NQR_line_MHz": 0.551}}}, "ground_state": {"method": "r²SCAN+U", "program": "dft", "energy_above_hull_meV_per_atom": 0, "magnetic_order": "antiferromagnetic"}, "notes_on_the_results": {"notes": ["Where the asymmetry is near 1, Vzz's sign and axis say little."]}, "run_times": {"this_property": ["r²SCAN+U single point with electric field gradients (48 atoms, 90 k-points, spin-polarised): 80 s on 16 vCPUs (AMD EPYC)."]}}